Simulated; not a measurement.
{"formula": "ScGa3N4", "space_group": "Cm", "property": "large polarons", "method": {"name": "r²SCAN, by Fröhlich's model and Feynman's solution of it, from the band masses, the Born charges and the vibrations at Γ", "program": "dft", "known_error": "In our tests on six simple semiconductors and halides, the electrons' coupling lay within 20% of the value that follows from measurements in five (listed by Devreese, arXiv:cond-mat/0004497) and was half of it in CuCl (whose measured phonon we took from memory), and holes, edges of d or f bands and compounds of Pb, Bi or Po weren't tested."}, "notes": ["Masses are in electron masses, at the polar phonons' energy from each band edge, and α is the Fröhlich coupling. The model leaves out short-range forces, which can trap a carrier whatever its α.", "Here k is in the reciprocal vectors of the cell that is given.", "The remaining notes are on the crystal's structure and ground state.", "The gap in r²SCAN is typically 20 to 30% too narrow, by our tests."], "values": {"electron_frohlich_coupling": 0.482, "electron_polaron_binding_meV": 43, "electron_polaron_mass_m_e": 0.25, "hole_frohlich_coupling": 1.38, "hole_polaron_binding_meV": 125, "hole_polaron_mass_m_e": 2.7, "mean_longitudinal_polar_phonon_meV": 89}, "structure": {"cell": {"a": 11.922, "b": 3.263, "c": 5.664, "beta": 118.33}, "sites": [["Sc", "2a", 0, 0, 0], ["Ga", "2a", 0.2433, 0, 0.9038], ["Ga", "2a", 0.4974, 0, 0.4916], ["Ga", "2a", 0.7493, 0, 0.4161], ["N", "2a", 0.057, 0, 0.7067], ["N", "2a", 0.3067, 0, 0.3015], ["N", "2a", 0.5645, 0, 0.242], ["N", "2a", 0.8014, 0, 0.8011]], "relaxed_in": "r²SCAN", "starting_structure": "an ordered model of a disordered alloy, made by putting other elements into a structure from the Materials Project or the Crystallography Open Database and relaxing it with the learned potential PET-OMat"}, "ground_state": {"method": "r²SCAN", "program": "dft", "energy_above_hull_meV_per_atom": 135, "magnetic_order": "none"}, "notes_on_the_results": {"notes": ["ε∞ is 5.77 and ε₀ is 11.0, and 1/ε∞ − 1/ε₀, as a mean over directions, is 0.0823. The longitudinal polar modes that screen most lie at about 91 meV.", "Electrons, at Γ: the conductivity mass is 0.23, and α uses ⟨√m⟩² = 0.22. Summed over the polar modes, α is 0.48, and with a mean phonon of 89 meV the length √(ħ/2mω) is 13.8 Å. The polaron is bound by 43.1 meV, and its mass is 0.25.", "Holes, at the zone-boundary point k = (0, 0, 0.5): the conductivity mass is 2.0, and α uses ⟨√m⟩² = 1.8, over 2 bands. Summed over the polar modes, α is 1.38, and with a mean phonon of 89 meV the length √(ħ/2mω) is 4.8 Å. That is only a few atomic spacings, so the model's values are rough. The polaron is bound by 125 meV, and its mass is 2.7. By direction and band, the masses run from about 0.60 to 8.9 or more, so one mass stands for them only roughly.", "Each band within 0.12 eV of an edge is calculated out to 0.4 Å⁻¹ from it, and interpolated smoothly between the calculated directions. The conductivity mass is from the carriers' mean squared speed in those bands, by Boltzmann's weights. Their kT is set to two fifths of the phonons' energy, so that a parabolic band's current would be carried at that energy.", "For the coupling and the range of masses, a band is taken as a parabola in each direction, which understates α and the polaron's mass where it flattens further out. Where it doesn't reach the phonons' energy, the parabola is fitted where it comes nearest to that, and is rough. In the coupling, a split-off band counts by its Boltzmann factor at 300 K, or is left out if it's over 0.04 eV away and flat in some direction. A polaron's mass is the conductivity mass times the factor that Feynman's whole solution gives for the ellipsoid that best fits its band."]}, "run_times": {"this_property": ["r²SCAN DFPT Γ-point phonons, permittivity and Born charges with their ground state (8 atoms, 160 k-points, further k-points of its own for the field's response): 17 s on 16 vCPUs (AMD EPYC).", "r²SCAN single point with band energies, 2 runs (8 atoms, 96 k-points, bands at 105 k-points): 13 to 14 s each on 4 vCPUs (AMD EPYC).", "Together these used 6.3 vCPU-minutes."]}}